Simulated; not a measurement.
{"formula": "Sc5SbTe4", "space_group": "I4/m", "property": "orbital make-up of the electronic states", "method": {"name": "r²SCAN+rVV10, with Löwdin's projections of the states", "program": "our DFT code", "known_error": "In our tests on 61 crystals, our DFT code and VASP agreed within 0.05 eV on a centre and 1 point on a share nine times in ten, but another choice of orbitals often changes a share by 10 to 60% of itself, and typically moves a centre by 0.1 eV, or by 0.3 for an early metal's d and 0.7 for a metal's p."}, "notes": ["Our DFT code projects the states on free atoms' orbitals, made orthogonal by Löwdin's method, and our own script averages over energy, so counts and shares are approximate.", "A shell's centre is the mean energy of the middle 80% of its filled states, over all its element's atoms, and its marks are the means around their 10% and 90% points. Its count includes its share of the bonds, so a formally empty shell has one too.", "Energies are from the Fermi level, and states are counted down to −17 eV. A shell may have gaps between its marks, so its centre is a mean and needn't be a level. Weight in a distant band can pull a mark far out, and the centre too.", "Densities of states are of both spins, and are converged to about 5%, except beside narrow peaks and in dips. Those at the Fermi level are averaged over about 0.1 eV, so beside a steep edge they take in its tail.", "The rest of the states lies in shells that aren't named, such as most elements' outer s, or in no orbital, as between the atoms. Most metals' empty p shells aren't projected on, so their neighbours' counts and shares take in part of that weight.", "The d shell of Sc is wide enough to take in part of the neighbours' states, so its weight in the filled states and at the Fermi level can be too high.", "These states are calculated without spin–orbit coupling, which would split Sb 5p and Te 5p."], "structure": {"cell": {"a": 9.273, "c": 5.858}, "sites": [["Sc", "2a", 0, 0, 0], ["Sc", "8h", 0.2092, 0.4001, 0], ["Sb", "2b", 0, 0, 0.5], ["Te", "8h", 0.0968, 0.6976, 0]], "relaxed_in": "r²SCAN+rVV10", "starting_structure": "a calculated one from the Alexandria database"}, "values": {"filled_shells": {"Sc 3d": {"electrons_per_atom": 2.0, "centre_eV": -2.82, "lower_mark_eV": -7.4, "upper_mark_eV": -0.2}, "Sb 5s": {"electrons_per_atom": 1.6, "centre_eV": -10.3, "lower_mark_eV": -10.4, "upper_mark_eV": -9.1}, "Sb 5p": {"electrons_per_atom": 4.1, "centre_eV": -3.29, "lower_mark_eV": -5.4, "upper_mark_eV": -2.4}, "Te 5s": {"electrons_per_atom": 1.7, "centre_eV": -12.89, "lower_mark_eV": -13.4, "upper_mark_eV": -12.1}, "Te 5p": {"electrons_per_atom": 4.7, "centre_eV": -4.57, "lower_mark_eV": -6.0, "upper_mark_eV": -3.2}}, "states_at_the_fermi_level_per_eV_per_atom": 0.68, "mean_states_per_eV_per_atom_in_ranges_from_the_fermi_level": {"−1.5 to 0 eV": 0.27, "−0.3 to 0 eV": 0.57, "0 to 0.3 eV": 0.79, "0 to 1.5 eV": 1.81}, "shares_at_the_fermi_level_percent": {"Sc 3d": 88, "Te 5p": 4, "Sb 5p": 1, "the rest": 7}, "states_at_the_fermi_level_per_eV_per_atom_of_its_element": {"Sc 3d": 1.19, "Sb 5s": 0.006, "Sb 5p": 0.073, "Te 5s": 0.006, "Te 5p": 0.068}}, "ground_state": {"method": "r²SCAN+rVV10", "program": "our DFT code", "energy_above_hull_meV_per_atom": 53, "magnetic_order": "none"}, "notes_on_the_results": {"notes": ["Within 1.5 eV of the Fermi level the density of states, per eV and atom and averaged over about 0.1 eV, is highest (3.24) at +1.30 eV. Within 1.5 eV of the Fermi level it is lowest (0.018) at the lower end of that range."]}, "run_times": {"this_property": ["Our DFT code, r²SCAN+rVV10 single point with density of states (10 atoms, 7×7×7 k-mesh, 13×13×13 k-mesh for the density of states): 43 s on 16 vCPUs (AMD EPYC)."]}}